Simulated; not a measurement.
{"formula": "Hf5NbC6", "space_group": "C2/m", "property": "relaxed structure and formation energy", "method": {"name": "r²SCAN", "program": "dft", "known_error": "On alloys and other crystals with few anions or none in our tests, it missed measured formation enthalpies by 0.05 eV per atom and volumes by 1.5% on average. Its competing phases and elements may have used any of our builds. Put on one zero, their energies agreed within 0.13 meV per atom in nine of ten, but about one magnetic run in fifty ended in another state."}, "notes": ["A learned potential took the relaxation's first steps, and DFT finished it. No distortion of lower symmetry was looked for, except any that an order of spins or orbitals brings, so the crystal may be unstable against one.", "The values with spin–orbit coupling rest on a further run, with no atom moved. All the others leave it out.", "The hull is built from a list of measured and predicted phases of these elements, in the same method. Most of those were relaxed by a learned potential and then loosely by DFT, which in a few left the potential's cell as it was.", "In our tests the cohesive energies of 22 transition metals missed by 0.4 eV per atom on average, and a compound carries its elements' errors in proportion.", "The states at the Fermi level are averaged over about 0.1 eV.", "A label such as Hf1 counts that element's sites, in the structure's order.", "The formation energy is relative to hcp Hf, bcc Nb and graphite.", "Our list of phases has no other structure of this formula, so none was compared."], "values": {"formation_energy_eV_per_atom": -1.027, "energy_above_hull_meV_per_atom": 0, "cohesive_energy_eV_per_atom": 8.02, "band_gap_eV": 0.0, "states_at_fermi_level_per_eV_per_atom": 0.16, "unenhanced_sommerfeld_coefficient_mJ_per_K2_per_mol_of_atoms": 0.39, "density_g_per_cm3": 11.95, "volume_Å3_per_atom": 12.25, "magnetic_order": "none", "formation_energy_with_spin_orbit_eV_per_atom": -1.027, "band_gap_with_spin_orbit_eV": 0.0, "states_at_fermi_level_with_spin_orbit_per_eV_per_atom": 0.17, "dimensions_of_bonding": 3, "is_polar": false, "nearest_neighbours_Å": {"Nb–C": 2.28, "Hf–C": 2.3}, "neighbours": {"Hf1": "6 C (4 at 2.31 and 2 at 2.33 Å), 10 Hf at 3.26 Å and 2 Nb at 3.26 Å [HfC₆ octahedron]", "Hf2": "6 C (4 at 2.30 and 2 at 2.33 Å), 10 Hf at 3.26 Å and 2 Nb at 3.26 Å [HfC₆ octahedron]", "Hf3": "6 C at 2.31 Å, 9 Hf at 3.26 Å and 3 Nb at 3.26 Å [HfC₆ octahedron]", "Nb": "6 C at 2.28 Å and 12 Hf at 3.26 Å [NbC₆ octahedron]", "C1": "1 Nb at 2.28 Å and 5 Hf (2 at 2.30, 2 at 2.31 and 1 at 2.33 Å)", "C2": "1 Nb at 2.28 Å and 5 Hf (1 at 2.30, 3 at 2.31 and 1 at 2.33 Å)"}, "lowest_mixture_of_other_formulas": [{"formula": "Hf4NbC5", "space_group": "I4/m", "share_of_atoms": 0.833, "formation_energy_eV_per_atom": -1.01, "structure_is_from": "Alexandria"}, {"formula": "HfC", "space_group": "Fm-3m", "share_of_atoms": 0.167, "formation_energy_eV_per_atom": -1.086, "structure_is_from": "the Materials Project"}], "energy_above_that_mixture_meV_per_atom": -4}, "structure": {"cell": {"a": 5.646, "b": 9.778, "c": 5.647, "beta": 109.47}, "sites": [["Hf", "2a", 0, 0, 0], ["Hf", "4g", 0, 0.3333, 0], ["Hf", "4h", 0, 0.1665, 0.5], ["Nb", "2d", 0, 0.5, 0.5], ["C", "4i", 0.2533, 0, 0.7476], ["C", "8j", 0.247, 0.3353, 0.747]], "relaxed_in": "r²SCAN", "before_relaxation": {"source": "a calculated one from the Alexandria database", "space_group": "C2/m", "cell": {"a": 5.663, "b": 9.804, "c": 5.661, "beta": 109.5}, "sites": [["Hf", "2a", 0, 0, 0], ["Hf", "4g", 0, 0.3333, 0], ["Hf", "4h", 0, 0.1665, 0.5], ["Nb", "2d", 0, 0.5, 0.5], ["C", "4i", 0.2527, 0, 0.748], ["C", "8j", 0.2475, 0.3349, 0.7473]]}}, "notes_on_the_results": {"notes": ["Through their 6 C, Hf1 and Hf2 each share edges with 10 Hf and 2 Nb, and corners with 4 Hf (Hf–C–Hf 179°) and 2 Nb. Through its 6 C, Hf3 shares edges with 9 Hf and 3 Nb, and corners with 6 Hf (Hf–C–Hf 179°). Through its 6 C, Nb shares edges with 12 Hf, and corners with 6 Hf.", "The relaxed crystal is itself among the listed phases, one from Alexandria.", "No lower state came from starting with parallel spins."]}, "run_times": {"relaxation_and_ground_state": ["The learned potential PET-MAD, first guess at the structure, which DFT may not use (12 atoms): 9 s on 4 vCPUs (AMD EPYC).", "r²SCAN single point, 2 runs (12 atoms): 15 s (240 k-points, light settings) and 20 s (4×4×4 k-mesh, spin-polarised) on 4 vCPUs (AMD EPYC).", "r²SCAN single point, 3 runs (12 atoms): from 12 s to 17 s (both of those: 240 k-points, spin-polarised, light settings) on 16 vCPUs (AMD EPYC), summing to 44 s.", "r²SCAN relaxation, 2 runs (12 atoms): 12 s (294 k-points, 4 steps) and 22 s (600 k-points, 3 steps) on 16 vCPUs (AMD EPYC).", "r²SCAN single point with band energies (12 atoms, 288 k-points, bands at 454 k-points): 22 s on 16 vCPUs (AMD EPYC).", "r²SCAN single point with density of states (12 atoms, 5×5×5 k-mesh, 10×10×10 k-mesh for the density of states): 14 s on 16 vCPUs (AMD EPYC).", "r²SCAN+SOC single point with density of states (12 atoms, 5×5×5 k-mesh, 10×10×10 k-mesh for the density of states): 47 s on 16 vCPUs (AMD EPYC).", "Together these used 46 vCPU-minutes."]}}